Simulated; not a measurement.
{"formula": "Ge2Sb2Se5", "space_group": "P-3m1", "property": "Mössbauer parameters", "of": {"nucleus": "121Sb"}, "method": {"name": "r²SCAN+rVV10", "program": "dft", "known_error": "In our tests its isomer shifts missed 16 measured ones by 0.5 mm/s on average, and its quadrupole couplings missed 83 measured ones of various elements, three of them Sb's, by 10% in the median."}, "notes": ["The parameters are for atoms at rest. Velocities are for the γ ray of 37.13 keV. The coupling is eQVzz, for the ground level's tabulated quadrupole moment Q of −543 mb (Stone, IAEA, INDC(NDS)-0833, 2021).", "The isomer shift is against InSb, from the density at the nucleus by a straight line that is fitted to the measured shifts of 16 sites. In our tests that line put InSb itself at +0.47 mm/s, and not at zero. How well it ranks similar crystals hasn't been tested.", "Spin–orbit coupling is left out, which can move the gradients at and beside Sb. In our tests it moved some heavy elements' by next to nothing, and Bi's in Bi₂Se₃ by over half.", "The remaining notes are on the crystal's structure and ground state.", "The ground state's two gaps alone don't show whether spin–orbit coupling has inverted the bands."], "caution": "The crystal's structure or ground state is in some doubt; see the notes after the results.", "values": {"sites": {"Sb": {"isomer_shift_mm_per_s": -7.14, "quadrupole_coupling_mm_per_s": 0.68, "Vzz_1e21_V_per_m2": -1.56, "asymmetry": 0, "Vzz_axis": "along c"}}}, "structure": {"cell": {"a": 3.997, "c": 16.174}, "sites": [["Ge", "2d", "1/3", "2/3", 0.0998], ["Sb", "2c", 0, 0, 0.3156], ["Se", "1a", 0, 0, 0], ["Se", "2d", "1/3", "2/3", 0.4114], ["Se", "2d", "1/3", "2/3", 0.8027]], "relaxed_in": "r²SCAN+rVV10", "starting_structure": "a calculated one, made by putting other elements into a structure from the Materials Project or the Crystallography Open Database and relaxing it with the learned potential PET-OMat"}, "ground_state": {"method": "r²SCAN+rVV10", "program": "dft", "energy_above_hull_meV_per_atom": 41, "magnetic_order": "none"}, "notes_on_the_results": {"notes": ["By Löwdin's projections, Sb's valence shell holds 1.93 s and 2.49 p electrons, of which the p orbital along the axis of Vzz holds 0.83 electrons, and the two across it 0.83 each on average. These counts move charge from anions to cations, so they compare only between sites with like neighbours, and to about 0.03 electron. In our tests an imbalance of under 0.2 electron followed the gradient poorly. In a few test crystals an s electron was worth about −19 mm/s of shift, and a p electron +1.", "The remaining notes are on the crystal's structure and ground state.", "In r²SCAN+rVV10, a gap as narrow as this crystal's is often half the real one, or less."]}, "run_times": {"this_property": ["r²SCAN+rVV10 single point with electric field gradients (9 atoms, 225 k-points): 9 s on 4 vCPUs (AMD EPYC).", "r²SCAN+rVV10 single point (9 atoms, 225 k-points): 14 s on 4 vCPUs (AMD EPYC).", "Together these used 92 vCPU-seconds."]}}